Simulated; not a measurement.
{"formula": "Mg4In3Ga3", "space_group": "I-43d", "property": "optical response and colour of a metal", "method": {"name": "r²SCAN", "program": "dft", "known_error": "In our tests on 21 metals, its reflectance near 633 nm missed the measured one by 4 percentage points in the median, but by 19 to 28 in copper, TiN and AuAl₂, and in an earlier test by 38 in VN."}, "notes": ["The spectrum is that of independent particles, without local fields or spin–orbit coupling. The free electrons' damping isn't calculated, but taken as 0.1 eV. The transitions between bands are smeared by 0.1 eV, and their lifetimes, which would smooth peaks and dips, are left out.", "A reflectance is a flat surface's at normal incidence, and the colour is that of its mirror reflection in daylight. They and ε are means over polarisations. The film is free-standing and has that mean ε, and the sunlight is AM1.5G. The sphere is far smaller than the wavelength, and a value for a range is a mean over photon energy.", "The lowest plasmon is taken as the first energy at which ε₁ rises through zero with an ε₂ under 2, or under 5 if that zero is sharp. The strongest peak of energy loss can lie far higher. Over 8 eV ε₁ often grazes zero, so the plasmon can be many eV wide, and another zero could have counted. Its energy hasn't been tested against measurement."], "structure": {"cell": {"a": 9.563}, "sites": [["Mg", "16c", 0.1047, 0.1047, 0.1047], ["In", "12a", 0.375, 0, 0.25], ["Ga", "12b", 0.875, 0, 0.25]], "relaxed_in": "r²SCAN", "starting_structure": "a calculated one from the Alexandria database"}, "values": {"unscreened_plasma_energy_of_free_electrons_eV": 4.1, "lowest_plasmon_eV": 12.13, "interband_onset_eV": null, "reflectance_percent": {"450 nm": 82, "550 nm": 82, "633 nm": 82, "650 nm": 82}, "permittivity_at_633_nm": {"ε1": -37, "ε2": 33}, "interband_ε2": {"0.5 eV": 211, "0.75 eV": 102, "1 eV": 68, "1.25 eV": 66, "1.5 eV": 67, "2 eV": 30, "3 eV": 8.9, "5 eV": 1.9}, "plasmonic_quality_−ε1/ε2_at_633_nm": 1.1, "colour_CIELAB": {"L*": 93, "a*": 0, "b*": 0, "C*": 0}, "sunlight_absorbed_by_an_opaque_piece_percent": 20, "daylight_through_a_10_nm_film_percent": 11, "absorption_of_a_small_sphere_in_water_um2_per_um3": {"400 to 700 nm": 6.0, "700 to 1350 nm": 1.9}, "mean_interband_ε2_from_800_to_2500_nm": 91}, "ground_state": {"method": "r²SCAN", "program": "dft", "energy_above_hull_meV_per_atom": 104, "magnetic_order": "none"}, "notes_on_the_results": {"notes": ["With the transitions between bands, the lowest plasmon lies at 12.13 eV, where the mean ε₁ rises through zero and ε₂, with the free electrons' part, is 0.11.", "The mean ε₂ of the transitions between bands is already over 1 at 0.3 eV, the lowest energy that is looked at, so no onset is given. A clear window, in which it stays under 1 just above the plasmon, is looked for only where the plasmon lies under 5 eV.", "The absorption of a small sphere of it in water has no strong, clear peak between 0.5 and 5 eV, but rises to 92 μm² per μm³ by 5 eV. The sphere's plasmon needs ε₁ near −3.5 and a small ε₂."]}, "run_times": {"this_property": ["r²SCAN single point with independent-particle optics (20 atoms, 6×6×6 k-mesh, 245 bands, k·p interpolation between the k-points): 3.0 min on 4 vCPUs (Intel Xeon)."]}}